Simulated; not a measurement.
{"formula": "Fr4AlSbCl12", "space_group": "P4/mmm", "property": "Mössbauer parameters", "of": {"nucleus": "121Sb"}, "method": {"name": "r²SCAN+rVV10", "program": "dft", "known_error": "In our tests its isomer shifts missed 16 measured ones by 0.5 mm/s on average, and its quadrupole couplings missed 83 measured ones of various elements, three of them Sb's, by 10% in the median."}, "notes": ["The parameters are for atoms at rest. Velocities are for the γ ray of 37.13 keV. The coupling is eQVzz, for the ground level's tabulated quadrupole moment Q of −543 mb (Stone, IAEA, INDC(NDS)-0833, 2021).", "The isomer shift is against InSb, from the density at the nucleus by a straight line that is fitted to the measured shifts of 16 sites. In our tests that line put InSb itself at +0.47 mm/s, and not at zero. How well it ranks similar crystals hasn't been tested.", "Spin–orbit coupling is left out, which can move the gradients at and beside Sb. In our tests it moved some heavy elements' by next to nothing, and Bi's in Bi₂Se₃ by over half.", "The remaining notes are on the crystal's structure and ground state.", "Nearly all the compounds of Fr from which the hull is built are copies of like elements' compounds, so a missing competing phase is likelier than usual."], "caution": "The crystal's structure or ground state is in some doubt; see the notes after the results.", "values": {"sites": {"Sb": {"isomer_shift_mm_per_s": 4.61, "quadrupole_coupling_mm_per_s": 0.14, "Vzz_1e21_V_per_m2": -0.31, "asymmetry": 0, "Vzz_axis": "along c (towards a neighbouring Cl)"}}}, "structure": {"cell": {"a": 7.333, "c": 10.324}, "sites": [["Fr", "4i", 0, 0.5, 0.2292], ["Al", "1a", 0, 0, 0], ["Sb", "1d", 0.5, 0.5, 0.5], ["Cl", "2g", 0, 0, 0.2289], ["Cl", "2h", 0.5, 0.5, 0.2679], ["Cl", "4j", 0.2264, 0.2264, 0], ["Cl", "4k", 0.2688, 0.2688, 0.5]], "relaxed_in": "r²SCAN+rVV10", "starting_structure": "a guess, made by putting other elements into a known structure and scaling its cell"}, "ground_state": {"method": "r²SCAN+rVV10", "program": "dft", "energy_above_hull_meV_per_atom": 0, "magnetic_order": "none"}, "notes_on_the_results": {"notes": ["By Löwdin's projections, Sb's valence shell holds 1.27 s and 2.19 p electrons, of which the p orbital along the axis of Vzz holds 0.73 electrons, and the two across it 0.73 each on average. These counts move charge from anions to cations, so they compare only between sites with like neighbours, and to about 0.03 electron. In our tests an imbalance of under 0.2 electron followed the gradient poorly. In a few test crystals an s electron was worth about −19 mm/s of shift, and a p electron +1.", "The remaining notes are on the crystal's structure and ground state.", "At its size, the gap in r²SCAN+rVV10 is typically 20 to 40% too narrow, by our tests, and can be under half the real one."]}, "run_times": {"this_property": ["r²SCAN+rVV10 single point with electric field gradients (18 atoms, 72 k-points): 79 s on 4 vCPUs (Intel Xeon).", "r²SCAN+rVV10 single point (18 atoms, 72 k-points): 58 s on 4 vCPUs (Intel Xeon).", "Together these used 9.1 vCPU-minutes."]}}